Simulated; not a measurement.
{"formula": "AgAlSnTe4", "space_group": "I-4", "property": "phonon spectrum", "method": {"name": "harmonic phonons by finite displacements in r²SCAN+rVV10", "program": "The DFT code for the forces and phonopy 4.13 for the dynamical matrices, with our own scripts for the force constants, their interpolation and the sums", "known_error": "In our tests of r²SCAN on insulators without moments, the highest optical frequency at Γ, without any longitudinal shift, was typically 1.3% from the measured one (91 crystals) and the entropy at 298 K 1.2% (62), with nine in ten within about 6 and 4%, but one soft polar mode was 30% too low. Those tests had phonopy's usual interpolation, and not this one, which hasn't been tested against measurement. It's least sure for the softest sound waves, which it can make too stiff or too soft, and so for the displacements, above all in layers, chains or molecules."}, "notes": ["The force constants are from frozen waves at 4 distinct wavevectors, on a superlattice that is at least 12 Å across.", "The LO–TO splitting is from Born charges and ε∞ found by perturbation theory with r²SCAN.", "The optical frequencies at Γ are without the shift of the longitudinal modes.", "The sums over the modes are given whether or not the crystal survives to each temperature, and leave out anharmonicity and thermal expansion.", "An instability between the calculated wavevectors could be missed, as could a weak one to a uniform strain.", "The Debye temperature is that of a Debye spectrum with the same mean frequency, and can lie far from the usual one, which rests on the sound waves.", "Wavevectors q are in the reciprocal axes of the conventional cell.", "The values leave out spin–orbit coupling.", "The remaining notes are on the crystal's structure and ground state.", "r²SCAN+rVV10 puts Cu's and Ag's filled d levels too high, so such a compound's gap is typically 0.6 to 1.1 eV too narrow, and can close.", "With spin–orbit coupling a gap in r²SCAN+rVV10 is usually too narrow, so it needn't be nearer the real one than the gap without."], "structure": {"cell": {"a": 6.252, "c": 11.812}, "sites": [["Ag", "2a", 0, 0, 0], ["Al", "2c", 0, 0.5, 0.25], ["Sn", "2b", 0, 0, 0.5], ["Te", "8g", 0.2382, 0.2608, 0.6424]], "relaxed_in": "r²SCAN+rVV10", "starting_structure": "a calculated one, made by putting other elements into a structure from the Materials Project or the Crystallography Open Database and relaxing it with the learned potential PET-OMat"}, "values": {"has_imaginary_modes": false, "highest_frequency_cm-1": 328, "optical_frequencies_at_gamma_cm-1": [43, 43, 58, 68, 68, 94, 97, 121, 121, 126, 129, 141, 180, 180, 192, 260, 315, 315], "highest_longitudinal_frequency_at_gamma_cm-1": 324, "frequencies_at_zone_boundary_cm-1": {"q = (1/2, 1/2, 0)": [32, 34, 38, 38, 41, 48, 62, 63, 96, 111, 114, 119, 122, 134, 141, 180, 186, 192, 261, 317, 328], "q = (1/2, 0, 1/2)": [32, 39, 43, 46, 50, 60, 61, 66, 89, 100, 111, 122, 125, 133, 137, 185, 185, 190, 257, 320, 323], "q = (0, 0, 1)": [36, 36, 46, 48, 48, 54, 54, 62, 77, 102, 120, 120, 120, 135, 140, 182, 182, 197, 270, 324, 324]}, "dispersion_cm-1": {"(ζ, 0, 0)": {"ζ = 0": [0, 0, 0, 43, 43, 58, 68, 68, 94, 97, 121, 122, 126, 129, 141, 180, 185, 192, 260, 315, 324], "ζ = 1/4*": [23, 24, 33, 42, 47, 54, 66, 67, 93, 97, 118, 121, 128, 130, 139, 182, 186, 190, 258, 317, 324], "ζ = 1/2*": [36, 38, 40, 42, 53, 57, 62, 66, 89, 100, 114, 120, 125, 133, 136, 185, 186, 189, 258, 320, 323], "ζ = 3/4*": [36, 40, 44, 45, 50, 56, 57, 65, 82, 103, 116, 120, 122, 134, 138, 183, 184, 193, 265, 322, 323], "ζ = 1": [36, 36, 46, 48, 48, 54, 54, 62, 77, 102, 120, 120, 120, 135, 140, 182, 182, 197, 270, 324, 324]}, "(ζ, ζ, 0)": {"ζ = 0": [0, 0, 0, 43, 43, 58, 68, 68, 94, 97, 121, 122, 126, 129, 141, 180, 185, 192, 260, 315, 324], "ζ = 1/8*": [14, 19, 26, 43, 45, 55, 66, 67, 94, 97, 119, 121, 128, 129, 140, 181, 186, 191, 259, 316, 324], "ζ = 1/4*": [25, 35, 41, 44, 44, 51, 60, 66, 93, 100, 117, 120, 127, 131, 139, 182, 187, 190, 258, 318, 324], "ζ = 3/8*": [32, 38, 39, 40, 44, 49, 57, 66, 94, 106, 116, 119, 124, 134, 140, 181, 187, 191, 260, 318, 326], "ζ = 1/2": [32, 34, 38, 38, 41, 48, 62, 63, 96, 111, 114, 119, 122, 134, 141, 180, 186, 192, 261, 317, 328]}, "(0, 0, ζ)": {"ζ = 0": [0, 0, 0, 43, 43, 59, 68, 68, 94, 97, 121, 121, 126, 134, 141, 180, 180, 197, 270, 315, 315], "ζ = 1/4*": [13, 13, 21, 43, 43, 57, 66, 66, 90, 100, 121, 121, 127, 131, 141, 181, 181, 197, 270, 316, 316], "ζ = 1/2*": [25, 25, 39, 44, 44, 54, 63, 63, 84, 103, 121, 121, 126, 130, 142, 181, 181, 197, 270, 319, 319], "ζ = 3/4*": [33, 33, 46, 46, 47, 56, 58, 58, 79, 103, 120, 120, 121, 133, 141, 182, 182, 197, 270, 322, 322], "ζ = 1": [36, 36, 46, 48, 48, 54, 54, 62, 77, 102, 120, 120, 120, 135, 140, 182, 182, 197, 270, 324, 324]}}, "density_of_states": {"bin_width_cm-1": 20, "percent_of_modes": [0, 10, 20, 7, 6, 11, 16, 1, 0, 14, 0, 0, 2, 2, 0, 3, 7]}, "mean_frequency_cm-1": 127, "mean_frequency_by_element_cm-1": {"Ag": 79, "Al": 274, "Sn": 131, "Te": 101}, "debye_temperature_of_the_mean_frequency_K": 243, "widest_gap_cm-1": 60, "branch_groups": [{"branches": 8, "range_cm-1": [0, 68], "kinetic_energy_percent": {"Te": 62, "Ag": 21, "Sn": 15}}, {"branches": 7, "range_cm-1": [77, 142], "kinetic_energy_percent": {"Te": 77, "Ag": 19}}, {"branches": 3, "range_cm-1": [180, 197], "kinetic_energy_percent": {"Sn": 55, "Te": 44}}, {"branches": 1, "range_cm-1": [257, 270], "kinetic_energy_percent": {"Al": 87, "Te": 12}}, {"branches": 2, "range_cm-1": [315, 328], "kinetic_energy_percent": {"Al": 89, "Te": 10}}], "zero_point_energy_meV_per_atom": 23.6, "vibrational_free_energy_meV_per_atom": {"50 K": 22, "100 K": 14, "200 K": -15, "298 K": -55, "600 K": -221, "1000 K": -502}, "vibrational_entropy_J_per_K_mol_atoms": {"50 K": 9.2, "100 K": 19.9, "200 K": 34.4, "298 K": 43.8, "600 K": 60.8, "1000 K": 73.5}, "isochoric_heat_capacity_J_per_K_mol_atoms": {"50 K": 12.2, "100 K": 18.6, "200 K": 22.7, "298 K": 23.9, "600 K": 24.7, "1000 K": 24.8}, "isochoric_specific_heat_at_298_K_J_per_g_K": 0.219, "mean_on_site_force_constant_N_per_m": {"Ag": 50, "Al": 130, "Sn": 151, "Te": 102}, "rms_displacement_along_one_axis_at_298_K_Å": {"Ag": 0.158, "Al": 0.13, "Sn": 0.119, "Te": 0.127}, "rms_displacement_along_one_axis_at_0_K_Å": {"Ag": 0.052, "Al": 0.057, "Sn": 0.041, "Te": 0.043}, "rms_displacement_by_axis_at_298_K_Å": {"Ag": {"c": 0.153, "perpendicular to c": 0.16}, "Al": {"c": 0.119, "perpendicular to c": 0.135}, "Sn": {"c": 0.117, "perpendicular to c": 0.119}, "Te": {"c": 0.125, "perpendicular to c": 0.128}}}, "ground_state": {"method": "r²SCAN+rVV10", "program": "dft", "energy_above_hull_meV_per_atom": 8, "magnetic_order": "none"}, "notes_on_the_results": {"notes": ["For the interpolation, each force constant, apart from the dipoles' part, which is summed by Ewald's method, is shared among its pair's periodic images, with weights that fall as the seventh power of their distance, and the shares are then adjusted to meet Born and Huang's conditions of rotational invariance and zero stress. That leaves the modes at the superlattice's own wavevectors as they were calculated.", "The zone's boundary is listed only where a wave doubles the cell. The softest mode there has 46% of its kinetic energy on Te, 38% on Ag and 15% on Sn, and moves the atoms mostly perpendicular to c. Ag moves furthest.", "The dispersion's lines are in the reciprocal axes of the conventional cell, and run from Γ up to the wave that doubles the primitive cell. A point with * is interpolated, which is least sure for the lowest branches, and can make a real mode imaginary, or an imaginary one real. At ζ = 0 the longitudinal modes have their shift for that direction."]}, "run_times": {"this_property": ["r²SCAN+rVV10 single point (7 atoms, 256 k-points): 19 s on 4 vCPUs (AMD EPYC).", "r²SCAN+rVV10 single point, 50 runs: from 14 s (7 atoms, 256 k-points) to 39 s (14 atoms, 128 k-points) on 16 vCPUs (AMD EPYC), summing to 23 min.", "r²SCAN DFPT permittivity and Born charges with their ground state (7 atoms, 5×5×5 k-mesh, 7×7×7 k-mesh for the density and further k-points of its own for the field's response): 50 s on 16 vCPUs (AMD EPYC).", "phonopy, phonon spectrum and thermal properties from given force constants (7 atoms): 2 s on 4 vCPUs (AMD EPYC).", "phonopy, phonon spectrum and thermal properties from given force constants (7 atoms): 8 s on 1 vCPU (Intel Xeon).", "phonopy, phonon density of states from given force constants (7 atoms): 3 s on 1 vCPU (Intel Xeon).", "phonopy, phonon dispersion from given force constants (7 atoms): 1 s on 1 vCPU (Intel Xeon).", "Together these used 6.3 vCPU-hours."]}}